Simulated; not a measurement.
{"series": "The resistivity of foreign atoms on the Sc site 2d of Sc2Al", "what_changes": "the foreign element", "about": "These values are gathered from the members' own records, and the series may have further members that aren't given here. A pair of members is compared in the methods that have both. The methods disagree on it if two put it in opposite orders, each by more than any stated margin, and it's otherwise too close to tell if one is within that margin. Signs are counted likewise. A percentage is null where the mean size is within the margin. Agreement between methods doesn't show that they're right.", "quantities": [{"quantity": "the added resistivity in the dilute limit, in µΩ·cm per at.%, as a mean over directions", "methods_and_checks": ["The cold residual resistivity of a lone relaxed defect, by plane-wave PAW DFT, with no spin–orbit coupling. This method passed its lab check on elemental metals. The main method differed from the measured residual resistivities of 67 solutes and vacancies, in 12 elemental metals, by 30% on average, where our limit for passing is 35%. The 6 vacancies were off by a factor of 1.6 on average (5 too high), and the 12 solutes in cobalt by a factor of 1.6 on average (11 too low). The worst was a magnetic solute, too low by a factor of 4.9 in r²SCAN, but within a quarter in three other functionals. The main method differed from 6 less certain values, among them Ru's only two, by a factor of 2.3 on average. We found no measurement for Rh, Ir or a compound."], "members": [{"member": "N near the Sc site 2d, with its atom gone and one or more others displaced"}, {"member": "O in a hole 3.3 Å from a vacancy on the Sc site 2d"}, {"member": "Cl"}]}]}